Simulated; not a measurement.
{"formula": "CaY6Te8", "space_group": "Fm-3m", "property": "plasma frequency and Fermi velocity", "method": {"name": "r²SCAN+rVV10", "program": "The DFT code and BoltzTraP2 26.3.1", "known_error": "In our tests on 28 metals, its plasma frequencies missed the measured ones by 13% in the median and were mostly too high, most of all in the magnets Fe and FeSn, at 1.7 and 2.6 times the measured."}, "notes": ["BoltzTraP2 interpolated the bands from 2024 irreducible k-points. The sums over the Fermi surface are at 300 K, without spin–orbit coupling. The plasma frequency is Drude's, unscreened. All electrons are taken to have one mean free path λ, which isn't calculated. Correlations that make electrons heavier are left out."], "structure": {"cell": {"a": 12.264}, "sites": [["Ca", "4a", 0, 0, 0], ["Y", "24d", 0, 0.25, 0.25], ["Te", "8c", 0.25, 0.25, 0.25], ["Te", "24e", 0.2565, 0, 0]], "relaxed_in": "r²SCAN+rVV10", "starting_structure": "a calculated one from the Alexandria database"}, "values": {"plasma_frequency_eV": 3.92, "rms_fermi_velocity_1e5_m_per_s": 7.46, "resistivity_times_mean_free_path_1e-16_ohm_m2": 25.1}, "ground_state": {"method": "r²SCAN+rVV10", "program": "dft", "energy_above_hull_meV_per_atom": 24, "magnetic_order": "none"}, "notes_on_the_results": {"notes": ["On their own k-mesh, these sums have 0.33 states per eV and atom at the Fermi level."]}, "run_times": {"this_property": ["r²SCAN+rVV10 single point with band energies, 14 runs (15 atoms, 5×5×5 k-mesh): from 9 s (bands at 16 k-points) to 90 s (bands at 1,012 k-points) on 16 vCPUs (AMD EPYC), summing to 8.9 min.", "BoltzTraP2, band interpolation and Boltzmann transport, 7 runs (15 atoms, 6 bands): from 4 s (56 irreducible k-points) to 77 s (2,024 irreducible k-points) on 4 vCPUs (AMD EPYC), summing to 2.0 min.", "Together these used 2.5 vCPU-hours."]}}